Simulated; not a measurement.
{"formula": "Al2SiO5", "space_group": "P-1", "property": "point defect", "of": {"defect": "interstitial H"}, "method": {"name": "r²SCAN supercell at one k-point, searched from several starting structures in PBEsol, corrected for its size, and set against HSE06's band edges, with the energies of the states that are stable or nearly so from a larger supercell of 224 atoms", "program": "VASP 6.6.1, with our DFT code for the band edges and the permittivity, and pydefect 0.10.1 for the correction", "known_error": "Hydrogen's levels were 0.07 eV from measured ones on average in eight semiconductors, though in wide gaps it came out deep where a shallow state is also seen; formation energies were 0.5 eV off for Schottky and Frenkel pairs, nearly all in halides, and a like calculation of neutral oxygen vacancies was 0.8 eV off; those tests had no larger supercell."}, "notes": ["Charges from +1 to −1 were calculated, in a supercell of 96 atoms whose images lie 9.6 Å apart. There, at one mean-value k-point, away from Γ, VASP relaxed 40 defect structures with PBEsol, and then, with r²SCAN, the best at each charge that the defect held. A relaxation stops, often at its first step in the second functional, once it is predicted to gain under 4 meV more in the first or 8 meV in the second, and that gain is counted. One that runs out of steps may have up to 50 meV left. The size correction (after Kumagai and Oba) uses a static permittivity of 7.7 to 8.3 by axis.", "Only its likeliest places were calculated, so a lower one may have been missed. Only the nearest neighbours are listed, so longer bonds may be left out. HSE06 often makes so wide a gap too narrow, by a few tenths of an eV or, in the widest, by over 2 eV, so levels may lie further from one edge or both than is given, and one just inside the true gap may be missed. The edges' error also passes into the formation energies of charged states, and of those with a shallow or localised carrier.", "The remaining notes are on the crystal's structure and ground state.", "The gap in r²SCAN is typically 20 to 30% too narrow, by our tests."], "structure": {"cell": {"a": 5.572, "b": 7.126, "c": 7.851, "alpha": 74, "beta": 89.98, "gamma": 78.88}, "sites": [["Al", "2i", 0.042, 0.3246, 0.296], ["Al", "2i", 0.1405, 0.9004, 0.3864], ["Al", "2i", 0.3357, 0.1115, 0.083], ["Al", "2i", 0.4504, 0.7028, 0.6988], ["Si", "2i", 0.2065, 0.7037, 0.065], ["Si", "2i", 0.3106, 0.2912, 0.6684], ["O", "2i", 0.0344, 0.2911, 0.0533], ["O", "2i", 0.0711, 0.2823, 0.5547], ["O", "2i", 0.1392, 0.8785, 0.6307], ["O", "2i", 0.1669, 0.8914, 0.1524], ["O", "2i", 0.2558, 0.4983, 0.2309], ["O", "2i", 0.2555, 0.501, 0.7249], ["O", "2i", 0.3192, 0.1223, 0.3151], ["O", "2i", 0.3711, 0.1094, 0.8532], ["O", "2i", 0.4352, 0.7167, 0.9354], ["O", "2i", 0.4549, 0.7249, 0.4546]], "relaxed_in": "r²SCAN", "starting_structure": "a measured one from the Crystallography Open Database"}, "values": {"host_band_gap_eV": 7.7, "stable_charges": [1, -1], "transition_levels": [{"charges": "+1/-1", "above_valence_band_eV": 4.89, "below_conduction_band_eV": 2.81}], "formation_energy_with_fermi_level_at_valence_band_top_eV": {"+1": -2.05, "-1": 7.73}, "formation_energy_with_fermi_level_in_mid_gap_eV": 1.8, "growth_for_these_energies": {"favours_the_defect": "most", "chemical_potentials_from_elements_at_0_K_eV": {"H": -0.71}, "in_equilibrium_with": ["H₂ gas at 1000 K and 1 bar"]}}, "ground_state": {"method": "r²SCAN", "program": "our DFT code", "energy_above_hull_meV_per_atom": 0, "magnetic_order": "none"}, "notes_on_the_results": {"notes": ["Aligned by the mean electrostatic potential, HSE06's valence-band top lies 0.93 eV below r²SCAN's, and its conduction-band bottom 0.14 eV above r²SCAN's, whose gap is 6.63 eV with the supercell's settings. Unless it is said below, a deep level stays put while those edges move, so its depth changes by that edge's shift.", "With r²SCAN, VASP also relaxed the states that are stable or nearly so in a larger supercell, of 224 atoms whose images lie 13.2 Å apart, and corrected them likewise. That changed their energies by −0.03 eV at +1, 0.00 eV at 0 and −0.04 eV at −1. The results include those changes, while the structures and any other state's energy are the first cell's. Counting from the valence-band top, the first cell alone gave (+1/−1) at 4.89 eV.", "The level (+1/−1) takes more than one electron at once (negative U), and there the charge 0 lies 1.42 eV higher.", "At a charge of +1, it has 1 O at 0.99 Å. At a charge of −1, it has 2 Si at 1.60 Å.", "With the Fermi level at the valence-band top, the formation energy is 4.25 eV at a charge of 0. By these runs that charge is never stable.", "H₂ is taken as no richer than at 1000 K and 1 bar, and all else is at 0 K. Steam and hydrogen's other gaseous compounds are counted only as solids at 0 K, so in a crystal that hydrogen reduces easily the true formation energy is higher. With the Fermi level less than 2.05 eV above the valence-band top its energy is below zero, so it would form until it had pushed the Fermi level back."]}, "run_times": {"this_property": ["Our DFT code, r²SCAN single point (32 atoms, 36 k-points): 6 s on 16 vCPUs (AMD EPYC).", "Our DFT code, HSE06 single point with band energies (32 atoms, 24 k-points, bands at 5 k-points): 2.2 min on 16 vCPUs (AMD EPYC).", "Our DFT code, r²SCAN single point with band energies (32 atoms, 72 k-points, bands at 4 k-points): 13 s on 16 vCPUs (AMD EPYC).", "Our DFT code, r²SCAN DFPT Γ-point phonons, permittivity and Born charges with their ground state (32 atoms, 36 k-points, further k-points of its own for the field's response): 88 s on 16 vCPUs (AMD EPYC).", "pydefect, finite-size charge corrections, 41 runs: 2 to 4 s each on 4 vCPUs, summing to 1.7 min.", "Its runs, timed or not, include those on the perfect crystal, and any on an element, but not those behind its hull of competing phases."]}}